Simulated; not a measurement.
{"formula": "Zr3Ni2Si3", "space_group": "Cmcm", "property": "band gap", "method": {"name": "HSE06, without phonons or spin–orbit coupling", "program": "dft", "known_error": "In our tests HSE06 closed several narrow gaps, of up to 0.3 eV, and an optical one of 0.75 eV. A zero can also be false where the real crystal has a lower symmetry."}, "structure": {"cell": {"a": 3.855, "b": 9.928, "c": 13.009}, "sites": [["Zr", "4c", 0, 0.1339, 0.25], ["Zr", "8f", 0, 0.4254, 0.117], ["Ni", "8f", 0, 0.2815, 0.5866], ["Si", "4c", 0, 0.8367, 0.25], ["Si", "8f", 0, 0.1119, 0.0407]], "relaxed_in": "r²SCAN", "starting_structure": "a calculated one from the Open Quantum Materials Database"}, "values": {"band_gap_eV": 0.0}, "ground_state": {"method": "r²SCAN", "program": "dft", "energy_above_hull_meV_per_atom": 0, "band_gap_eV": 0.0, "magnetic_order": "none"}, "run_times": {"this_property": ["HSE06 single point with band energies (16 atoms, 54 k-points, bands at 12 k-points): 37 s on 16 vCPUs (AMD EPYC)."]}}